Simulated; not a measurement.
{"material": "amorphous Zr₇₂Si₂₈ oxide", "family": "optical oxide films and glasses", "design": {"base": "Zr", "second": "Si", "second_percent": 28, "third": null, "third_percent": 0, "fourth": null, "fourth_percent": 0}, "nominal_atomic_percent": {"O": 66.67, "Si": 9.33, "Zr": 24.0}, "method": "One cell of this glass, which learned potentials quenched from the melt and DFT then relaxed. One cell's values scatter about the glass's. Springs kept the hot anions from pairing. So fast a quench leaves more disorder than a real glass has, and the composition may really crystallise or unmix. VASP then calculated the cells in r²SCAN+rVV10 at one k-point, without spin. A learned potential proposes how the ions follow a strain or a field, and directions in which it slides are pinned. That can leave one cell's modulus a fifth too high. The moduli are Voigt's averages, an upper bound. Neighbours are counted within 1.32 times the cation's usual distance to its three nearest anions, and their means are over the cations. The mean bond length averages each kind of bond's median. The formation energy is from the elements' crystals and molecules, with no correction. The electrons' responses are plain r²SCAN's. The spectrum is of independent electrons on a finer mesh, with the empty bands raised by HSE06's shift. Tauc's line is fitted where α is 30,000 to 200,000 per cm, and no gap is given where it ends well below the cells' lowest transitions. The index is at 633 nm, from ε∞ in a finite field, with that spectrum's dispersion.", "check_against_measurements": {"summary": "Against measurements on dense films and bulk glasses of oxides and oxynitrides, this method's mean error, and its root-mean-square error in a change, were: density 1% low and 5% (45 cases); Young's modulus 18% low and 21% (29 cases); index 1% high and 3% (34 cases); dielectric constant κ 3% low and 37% (76 cases); Tauc gap 13% low and 23% (31 cases, and 1 with no value). Over amorphous materials of all sorts, they were 1% high and 2% for 50 bond lengths, and 1% high and 13% for 53 coordination numbers. No formation energy or thermal conductivity was compared.", "properties": {"density": {"bar": "met", "least_change_taken_as_resolved": "12%"}, "Young's modulus": {"bar": "missed, with an error in a change of 21% (23% among films), against a bar of 11% and 64% for predicting no change", "least_change_taken_as_resolved": "26%"}, "refractive index": {"bar": "missed, with an error in a change of 4.1% among films, against a bar of 3.5% and 19% for predicting no change", "least_change_taken_as_resolved": "7%"}, "dielectric constant κ": {"bar": "missed, with an error in a change of 37% (45% among films), against a bar of 15% and 90% for predicting no change", "least_change_taken_as_resolved": "57%"}, "Tauc gap": {"bar": "missed, with an error in a change of 23%, against a bar of 9% and 39% for predicting no change", "least_change_taken_as_resolved": "26%"}, "mean bond length": {"bar": "missed, with an error in a change of 2.7% among films, against a bar of 2% and 22% for predicting no change", "least_change_taken_as_resolved": "4%"}, "mean coordination number": {"bar": "missed, with an error in a change of 13% (15% among films), against a bar of 10% and 69% for predicting no change", "least_change_taken_as_resolved": "17%"}}}, "known_limit": "In the comparison with measurements, five of nine films with much La or Zr had a calculated κ of 1.6 to 1.8 times the measured one, though two of LaLuO₃ had a third too little. So a rise in κ that comes from adding either may not be real.", "atoms_in_the_cell": {"O": 66, "Si": 9, "Zr": 24}, "density_g_per_cm3": 4.668, "youngs_modulus_gpa": 135.549, "mean_coordination": 5.848, "mean_bond_length_angstrom": 2.047, "formation_energy_ev_per_atom": -3.459, "static_dielectric_constant": 17.438, "refractive_index": 2.012, "tauc_gap_ev": 5.326, "bulk_modulus_gpa": 110.104, "shear_modulus_gpa": 52.343, "electronic_dielectric_constant": 3.927, "hse06_gap_between_levels_at_gamma_ev": 4.984, "failures": [], "structure_from_the_learned_potential": {"cubic_cell_side_angstrom": 10.768, "positions_angstrom": {"O": [[1.956, 1.913, 6.643], [9.76, 9.604, 4.067], [2.669, 10.441, 7.648], [0.607, 4.062, 5.946], [7.492, 9.677, 10.16], [1.097, 7.007, 9.41], [9.149, 1.108, 2.84], [0.538, 9.519, 9.873], [6.754, 3.794, 10.123], [9.683, 3.896, 8.221], [6.811, 5.134, 4.909], [6.4, 10.034, 5.481], [7.763, 2.818, 7.119], [5.362, 7.721, 1.958], [3.201, 7.94, 7.37], [3.98, 3.252, 7.119], [3.506, 3.914, 10.758], [0.527, 0.911, 4.553], [3.417, 5.29, 5.92], [5.068, 7.704, 5.681], [9.711, 9.266, 1.287], [3.443, 8.44, 3.59], [6.689, 2.418, 4.722], [6.619, 1.254, 0.555], [7.672, 0.3, 8.032], [1.111, 0.088, 1.267], [8.639, 5.59, 9.858], [6.473, 8.203, 7.915], [3.94, 10.031, 5.39], [5.855, 5.253, 7.383], [3.314, 1.437, 1.494], [9.537, 0.738, 10.471], [9.216, 3.199, 0.321], [8.952, 0.97, 5.523], [3.22, 1.754, 4.297], [9.6, 6.901, 4.274], [0.337, 6.987, 6.99], [4.135, 5.884, 3.406], [1.525, 8.925, 5.585], [6.417, 7.252, 10.225], [1.859, 1.565, 9.893], [4.924, 2.945, 2.571], [4.672, 1.881, 9.704], [5.776, 5.346, 1.054], [8.049, 6.555, 1.825], [6.941, 7.6, 4.044], [8.39, 8.409, 6.233], [7.318, 9.653, 2.498], [4.995, 0.239, 3.036], [9.071, 3.781, 4.811], [3.529, 5.473, 8.511], [1.818, 5.35, 1.416], [7.362, 4.091, 2.731], [1.557, 6.508, 4.085], [10.273, 1.412, 8.098], [0.724, 4.481, 9.645], [1.399, 8.255, 1.412], [0.983, 2.727, 1.144], [4.828, 9.781, 9.243], [8.935, 8.055, 9.012], [10.27, 4.697, 2.351], [10.624, 9.645, 7.339], [8.437, 5.896, 7.246], [1.537, 3.834, 3.539], [3.736, 6.895, 0.263], [5.168, 0.789, 7.404]], "Si": [[7.498, 3.742, 4.328], [9.789, 0.472, 4.176], [4.284, 4.861, 7.272], [5.337, 6.884, 0.569], [0.988, 4.103, 2.024], [7.341, 8.235, 9.326], [1.893, 1.393, 0.762], [4.151, 1.586, 2.94], [0.506, 9.418, 0.753]], "Zr": [[10.217, 8.341, 5.694], [2.495, 3.428, 5.38], [2.806, 7.067, 2.266], [7.526, 4.406, 8.329], [5.156, 3.123, 0.54], [9.821, 2.66, 6.566], [6.903, 1.039, 6.174], [3.316, 1.536, 8.256], [1.427, 8.587, 8.137], [7.04, 7.003, 6.165], [5.433, 9.251, 3.845], [8.226, 0.282, 1.273], [9.409, 10.288, 8.856], [6.122, 0.431, 9.444], [8.113, 4.728, 0.833], [3.017, 7.378, 5.324], [10.528, 2.62, 9.787], [6.069, 5.922, 3.109], [10.199, 6.0, 8.625], [2.43, 5.463, 10.112], [10.679, 5.207, 4.313], [8.637, 8.165, 2.795], [4.756, 9.345, 7.205], [2.167, 0.104, 5.56]]}}, "structure_relaxed_by_dft": {"cubic_cell_side_angstrom": 10.756, "positions_angstrom": {"O": [[1.95, 1.906, 6.653], [9.788, 9.607, 4.036], [2.673, 10.422, 7.643], [0.593, 4.062, 5.951], [7.493, 9.65, 10.134], [1.094, 7.005, 9.394], [9.168, 1.15, 2.828], [0.539, 9.509, 9.847], [6.745, 3.781, 10.115], [9.677, 3.875, 8.207], [6.789, 5.128, 4.898], [6.391, 10.0, 5.488], [7.754, 2.792, 7.115], [5.469, 7.742, 1.951], [3.217, 7.924, 7.328], [3.94, 3.27, 7.185], [3.513, 3.904, 10.678], [0.526, 0.955, 4.579], [3.425, 5.279, 5.916], [5.085, 7.694, 5.652], [9.668, 9.274, 1.266], [3.433, 8.446, 3.543], [6.654, 2.406, 4.72], [6.609, 1.256, 0.559], [7.663, 0.287, 8.017], [1.111, 0.061, 1.279], [8.626, 5.562, 9.837], [6.491, 8.184, 7.883], [3.939, 10.012, 5.369], [5.856, 5.239, 7.376], [3.297, 1.443, 1.521], [9.542, 0.722, 10.445], [9.194, 3.163, 0.329], [8.93, 0.962, 5.503], [3.216, 1.771, 4.311], [9.571, 6.888, 4.278], [0.357, 6.975, 6.967], [4.118, 5.942, 3.445], [1.548, 8.909, 5.569], [6.392, 7.228, 10.185], [1.845, 1.548, 9.896], [4.892, 2.995, 2.571], [4.646, 1.824, 9.735], [5.761, 5.356, 1.066], [8.088, 6.555, 1.805], [6.957, 7.596, 4.038], [8.42, 8.426, 6.223], [7.326, 9.693, 2.522], [5.006, 0.277, 3.046], [9.042, 3.765, 4.806], [3.528, 5.551, 8.501], [1.821, 5.296, 1.422], [7.338, 4.08, 2.718], [1.526, 6.514, 4.063], [10.266, 1.393, 8.085], [0.728, 4.47, 9.636], [1.316, 8.208, 1.39], [0.96, 2.701, 1.156], [4.832, 9.736, 9.23], [8.944, 8.021, 8.997], [10.237, 4.69, 2.341], [10.643, 9.641, 7.306], [8.449, 5.877, 7.222], [1.499, 3.819, 3.563], [3.715, 6.902, 0.325], [5.155, 0.791, 7.412]], "Si": [[7.466, 3.731, 4.318], [9.789, 0.489, 4.163], [4.279, 4.876, 7.288], [5.33, 6.897, 0.576], [0.968, 4.071, 2.041], [7.341, 8.206, 9.306], [1.883, 1.374, 0.775], [4.151, 1.619, 2.956], [0.468, 9.408, 0.731]], "Zr": [[10.248, 8.338, 5.665], [2.478, 3.428, 5.405], [2.696, 7.057, 2.287], [7.521, 4.386, 8.318], [5.157, 3.117, 0.53], [9.823, 2.635, 6.553], [6.885, 1.024, 6.174], [3.299, 1.532, 8.281], [1.448, 8.572, 8.111], [7.074, 7.015, 6.141], [5.434, 9.256, 3.819], [8.229, 0.315, 1.275], [9.412, 10.273, 8.82], [6.114, 0.409, 9.437], [8.128, 4.724, 0.849], [3.062, 7.354, 5.291], [10.511, 2.61, 9.781], [6.043, 5.926, 3.106], [10.185, 6.001, 8.611], [2.423, 5.469, 10.103], [10.621, 5.185, 4.319], [8.613, 8.167, 2.789], [4.764, 9.32, 7.181], [2.169, 0.104, 5.56]]}}, "run_times": ["melt and quench on the learned potential PET-MAD-S 1.6, 6 runs (99 to 102 atoms): 7,022 to 9,393 s each on 4 vCPUs (AMD EPYC).", "r²SCAN+rVV10 relaxation in VASP, 6 runs (99 to 102 atoms): 268 to 1,523 s each on 16 vCPUs (AMD EPYC, Intel Xeon).", "r²SCAN response to a field in VASP, 4 runs (99 to 102 atoms): 900 to 1,843 s each on 16 vCPUs (AMD EPYC, Intel Xeon).", "r²SCAN+rVV10 force constants in VASP, 4 runs (99 to 102 atoms): 480 to 949 s each on 16 vCPUs (AMD EPYC, Intel Xeon).", "r²SCAN+rVV10 elastic constants in VASP, 5 runs (99 to 102 atoms): 573 to 1,002 s each on 16 vCPUs (AMD EPYC, Intel Xeon).", "HSE06 levels in VASP, 4 runs (99 to 102 atoms): 147 to 242 s each on 16 vCPUs (Intel Xeon).", "r²SCAN optical spectrum in VASP, 4 runs (99 to 102 atoms): 529 to 1,026 s each on 16 vCPUs (AMD EPYC, Intel Xeon).", "r²SCAN+rVV10 elastic constants in VASP, with no result: 1,615 s on 16 vCPUs (AMD EPYC).", "r²SCAN response to a field in VASP (again, by damped steps, as the Born charges had missed their sum rule) (99 atoms): 1,563 s on 16 vCPUs (Intel Xeon)."]}